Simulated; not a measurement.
{"formula": "Ni2PdPt8", "space_group": "C2/m", "property": "magnetic ground state among collinear orders", "method": {"name": "r²SCAN", "program": "dft", "known_error": "On metals of V to Ni other than oxides and halides in our tests, it told rightly whether a magnet has a net moment or is an antiferromagnet in 82 of 96, made strong magnets' net moments 14% too large on average, and gave moments to 13 of 22 that have no magnetic order. Its competing phases and elements may have used any of our builds. Put on one zero, their energies agreed within 0.13 meV per atom in nine of ten, but about one magnetic run in fifty ended in another state."}, "notes": ["The moments are spins alone, and a site's is that within a sphere whose radius is about 0.4 of its atom's shortest bond.", "A label such as Pt1 counts that element's sites, in the structure's order.", "The values with spin–orbit coupling rest on a further run, with no atom moved and the spins started along c. All the others leave it out.", "Moments that are too large can reverse the polarisation's sign, as they do in iron.", "In our tests r²SCAN made most magnetic metals' net moments too large, a few by over half. A weak moment can be several times too large, and even a large one may not be real."], "caution": "Some of these results are doubtful; see the notes after them.", "values": {"magnetic_order": "ferromagnetic", "kind_of_order_is_decided_in_this_method": true, "net_moment_μB_per_formula_unit": 4.45, "magnetisation_T": 0.32, "site_moments_μB": {"Ni": 1.13, "Pd": 0.18, "Pt1": 0.29, "Pt2": 0.25, "Pt3": 0.34, "Pt4": 0.22}, "spin_polarisation_at_fermi_level_percent": -21, "with_spin_orbit": {"sizes_of_spin_moments_μB": {"Ni": 1.08, "Pd": 0.15, "Pt": {"from": 0.18, "to": 0.29}}, "net_spin_moment_μB_per_formula_unit": 4.01}, "without_it_on_the_same_k_points": {"sizes_of_spin_moments_μB": {"Ni": 1.13, "Pd": 0.19, "Pt": {"from": 0.23, "to": 0.34}}, "net_spin_moment_μB_per_formula_unit": 4.49}, "list_of_orders": [{"order": "parallel spins", "energy_meV_per_magnetic_atom": 0}, {"order": "spins opposed in none of the Ni–Ni pairs at 2.76 Å, none at 4.75 Å and 1/6 at 6.12 Å", "energy_meV_per_magnetic_atom": 14.9}, {"order": "spins opposed in none of the Ni–Ni pairs at 2.76 Å, none at 4.75 Å and 1/3 at 6.12 Å", "energy_meV_per_magnetic_atom": 20}, {"order": "spins opposed in none of the Ni–Ni pairs at 2.76 Å, all at 4.75 Å and none at 6.12 Å", "energy_meV_per_magnetic_atom": 37}, {"order": "spins opposed in all of the Ni–Ni pairs at 2.76 Å, none at 4.75 Å and 2/3 at 6.12 Å", "energy_meV_per_magnetic_atom": 45}]}, "structure": {"cell": {"a": 13.977, "b": 3.865, "c": 6.169, "beta": 105.97}, "sites": [["Ni", "4i", 0.2724, 0, 0.3618], ["Pd", "2a", 0, 0, 0], ["Pt", "4i", 0.0981, 0, 0.4608], ["Pt", "4i", 0.1831, 0, 0.9188], ["Pt", "4i", 0.3559, 0, 0.7967], ["Pt", "4i", 0.4518, 0, 0.2731]], "relaxed_in": "r²SCAN", "starting_structure": "a calculated one from the Alexandria database"}, "ground_state": {"method": "r²SCAN", "program": "dft", "energy_above_hull_meV_per_atom": 10}, "notes_on_the_results": {"notes": ["By their coarse meshes of k-points, the list's energies can be several meV off.", "The polarisation is averaged over about 0.1 eV, and is negative since it favours the minority spin.", "This is the lowest state found from 15 collinear starts. The list's distances and energies, per Ni, are from rougher runs with fewer k-points, on the structure relaxed from parallel spins. With the two compared states relaxed and with the full k-points, the best other state of short period (spins opposed in none of the pairs at 2.76 Å, none at 4.75 Å and 1/3 at 6.12 Å) lies 22 meV per Ni higher. An order that turns over less often, as with two layers up and two down, or unevenly, as with one spin in four, lies closer to parallel spins, at +13.2 meV per Ni with the full k-points, but isn't counted as the best other state. The list leaves out further states, from +44 up."]}}